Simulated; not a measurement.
{"formula": "Sr2IrCuN", "space_group": "P4/mmm", "property": "electric field gradients and quadrupole couplings", "method": {"name": "r²SCAN", "program": "dft", "known_error": "These runs use's own PAW data, which differ from the ground state's."}, "notes": ["The gradients are for atoms at rest. Vzz is the tensor's principal value of largest size. A coupling is the size of eQVzz/h, for the isotope's tabulated quadrupole moment Q (Stone, IAEA, INDC(NDS)-0833, 2021).", "Spin–orbit coupling is left out, which can move the gradients at and beside Ir. In our tests it moved some heavy elements' by next to nothing, and Bi's in Bi₂Se₃ by over half."], "caution": "Some of these results are doubtful; see the notes after them.", "structure": {"cell": {"a": 5.373, "c": 3.759}, "sites": [["Sr", "2e", 0, 0.5, 0.5], ["Ir", "1a", 0, 0, 0], ["Cu", "1c", 0.5, 0.5, 0], ["N", "1b", 0, 0, 0.5]], "relaxed_in": "r²SCAN", "starting_structure": "a calculated one from the Alexandria database"}, "values": {"sites": {"Sr": {"Vzz_1e21_V_per_m2": -10.2, "asymmetry": 0.33, "isotope": "87Sr", "quadrupole_coupling_size_MHz": 75.1, "highest_NQR_line_MHz": 12.4}, "Ir": {"Vzz_1e21_V_per_m2": -55.8, "asymmetry": 0.0, "Vzz_axis": "along c (towards a neighbouring N)", "isotope": "191Ir", "quadrupole_coupling_size_MHz": 1101, "highest_NQR_line_MHz": 551}, "Cu": {"Vzz_1e21_V_per_m2": -0.89, "asymmetry": 0.0, "isotope": "63Cu", "quadrupole_coupling_size_MHz": 4.72, "highest_NQR_line_MHz": 2.36}, "N": {"Vzz_1e21_V_per_m2": -4.02, "asymmetry": 0.0, "isotope": "14N", "quadrupole_coupling_size_MHz": 1.99, "highest_NQR_line_MHz": 1.49}}}, "ground_state": {"method": "r²SCAN", "program": "dft", "energy_above_hull_meV_per_atom": 47, "magnetic_order": "none"}, "notes_on_the_results": {"notes": ["By Löwdin's projections in the DFT code, Ir's d orbitals hold 7.76 electrons, and dxy + dx²−y² − (dxz + dyz)/2 − dz² is +0.91, with z along the axis of Vzz. These counts move charge from anions to cations, so they compare only between sites with like neighbours, and to about 0.03 electron. A positive imbalance makes Vzz more positive, but uneven p orbitals, which aren't counted, often outweigh it.", "The gradient at Ir is less sure than the known error says.", "At Sr, Cu and N, a coarser mesh of k-points may change the gradient by up to a quarter, or by 0.04 × 10²¹ V/m² where it is small."]}, "run_times": {"this_property": ["r²SCAN single point with electric field gradients (5 atoms, 3,630 k-points): 61 s on 4 vCPUs (Intel Xeon).", "r²SCAN single point with electric field gradients on a coarser k-mesh as a check (5 atoms, 1,764 k-points): 13 s on 4 vCPUs (Intel Xeon).", "r²SCAN single point (5 atoms, 784 k-points): 16 s on 4 vCPUs (AMD EPYC).", "Together these used 6.0 vCPU-minutes."]}}